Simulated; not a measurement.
{"formula": "C5H4CdN10", "space_group": "P-1", "property": "electric field gradients and quadrupole couplings", "method": {"name": "r²SCAN+rVV10", "program": "dft", "known_error": "In our tests on 74 crystals, 83 quadrupole couplings of various elements lay typically 10% from the measured ones, and within 25% four times in five, though small ones can be far off."}, "notes": ["The gradients are for atoms at rest. Vzz is the tensor's principal value of largest size. A coupling is the size of eQVzz/h, for the isotope's tabulated quadrupole moment Q (Stone, IAEA, INDC(NDS)-0833, 2021). A site's number counts its element's sites in the structure's order.", "Our tests had no ²H, and no ¹⁴N in a molecule. Where water or a CH₃, NH₃ or NH₄ group turns, a measured coupling is an average, and can be far smaller.", "The remaining notes are on the crystal's structure and ground state.", "r²SCAN makes azides too stable beside N₂. So an azide can seem stable though the real one would release energy by giving off N₂.", "The gap in r²SCAN+rVV10 is typically 20 to 30% too narrow, by our tests."], "caution": "Some of these results are doubtful; see the notes after them.", "values": {"sites": {"Cd": {"Vzz_1e21_V_per_m2": -3.59, "asymmetry": 0.95}, "C1": {"Vzz_1e21_V_per_m2": -3.82, "asymmetry": 0.44}, "C2": {"Vzz_1e21_V_per_m2": -1.9, "asymmetry": 0.13}, "C3": {"Vzz_1e21_V_per_m2": 2.65, "asymmetry": 0.3}, "C4": {"Vzz_1e21_V_per_m2": 3.84, "asymmetry": 0.59}, "C5": {"Vzz_1e21_V_per_m2": -2.74, "asymmetry": 0.8}, "N1": {"Vzz_1e21_V_per_m2": -9.24, "asymmetry": 0.11, "Vzz_axis": "at 54° to its shortest bond (to C)", "isotope": "14N", "quadrupole_coupling_size_MHz": 4.57, "highest_NQR_line_MHz": 3.55}, "N2": {"Vzz_1e21_V_per_m2": -4.08, "asymmetry": 0.99, "isotope": "14N", "quadrupole_coupling_size_MHz": 2.01, "highest_NQR_line_MHz": 2.01}, "N3": {"Vzz_1e21_V_per_m2": -4.44, "asymmetry": 0.9, "Vzz_axis": "at 55° to its shortest bond (to C)", "isotope": "14N", "quadrupole_coupling_size_MHz": 2.2, "highest_NQR_line_MHz": 2.14}, "N4": {"Vzz_1e21_V_per_m2": 9.01, "asymmetry": 0.84, "Vzz_axis": "at 58° to its shortest bond (to C)", "isotope": "14N", "quadrupole_coupling_size_MHz": 4.45, "highest_NQR_line_MHz": 4.27}, "N5": {"Vzz_1e21_V_per_m2": 7.45, "asymmetry": 0.01, "Vzz_axis": "towards a neighbouring N", "isotope": "14N", "quadrupole_coupling_size_MHz": 3.68, "highest_NQR_line_MHz": 2.77}, "N6": {"Vzz_1e21_V_per_m2": -0.86, "asymmetry": 0.31, "Vzz_axis": "towards a neighbouring N", "isotope": "14N", "quadrupole_coupling_size_MHz": 0.423, "highest_NQR_line_MHz": 0.349}, "N7": {"Vzz_1e21_V_per_m2": 6.86, "asymmetry": 0.3, "Vzz_axis": "towards a neighbouring N", "isotope": "14N", "quadrupole_coupling_size_MHz": 3.39, "highest_NQR_line_MHz": 2.8}, "N8": {"Vzz_1e21_V_per_m2": -0.26, "asymmetry": 0.61, "Vzz_axis": "at 38° to its shortest bond (to N)", "isotope": "14N", "quadrupole_coupling_size_MHz": 0.129, "highest_NQR_line_MHz": 0.117}, "N9": {"Vzz_1e21_V_per_m2": -0.97, "asymmetry": 0.44, "Vzz_axis": "towards a neighbouring N", "isotope": "14N", "quadrupole_coupling_size_MHz": 0.482, "highest_NQR_line_MHz": 0.414}, "N10": {"Vzz_1e21_V_per_m2": -1.97, "asymmetry": 0.42, "Vzz_axis": "at 89° to its shortest bond (to N)", "isotope": "14N", "quadrupole_coupling_size_MHz": 0.976, "highest_NQR_line_MHz": 0.835}, "H1": {"Vzz_1e21_V_per_m2": 2.72, "asymmetry": 0.08, "isotope": "2H", "quadrupole_coupling_size_MHz": 0.188, "highest_NQR_line_MHz": 0.145}, "H2": {"Vzz_1e21_V_per_m2": 2.87, "asymmetry": 0.07, "isotope": "2H", "quadrupole_coupling_size_MHz": 0.198, "highest_NQR_line_MHz": 0.152}, "H3": {"Vzz_1e21_V_per_m2": 2.72, "asymmetry": 0.05, "isotope": "2H", "quadrupole_coupling_size_MHz": 0.188, "highest_NQR_line_MHz": 0.144}, "H4": {"Vzz_1e21_V_per_m2": 2.74, "asymmetry": 0.09, "isotope": "2H", "quadrupole_coupling_size_MHz": 0.189, "highest_NQR_line_MHz": 0.146}}}, "structure": {"cell": {"a": 3.58, "b": 11.206, "c": 11.719, "alpha": 73.2, "beta": 80.84, "gamma": 88.84}, "sites": [["Cd", "2i", 0.1639, -0.0034, 0.1381], ["C", "2i", 0.1098, 0.3712, 0.3778], ["C", "2i", 0.0908, 0.2305, 0.2599], ["C", "2i", 0.017, 0.5407, 0.7145], ["C", "2i", 0.0865, 0.5732, 0.8168], ["C", "2i", 0.291, 0.0703, 0.3788], ["N", "2i", 0.0373, 0.6863, 0.8301], ["N", "2i", 0.1641, 0.2566, 0.3625], ["N", "2i", 0.1717, 0.1108, 0.271], ["N", "2i", 0.2922, 0.154, 0.4389], ["N", "2i", 0.2693, 0.8928, 0.9829], ["N", "2i", 0.316, 0.7823, 0.027], ["N", "2i", 0.3743, 0.1277, 0.7696], ["N", "2i", 0.3693, 0.6798, 0.0703], ["N", "2i", 0.4525, 0.2259, 0.6944], ["N", "2i", 0.5345, 0.3198, 0.6224], ["H", "2i", 0.1756, 0.3839, 0.4605], ["H", "2i", 0.0639, 0.4472, 0.708], ["H", "2i", 0.1893, 0.5035, 0.8896], ["H", "2i", 0.3828, 0.9762, 0.4142]], "relaxed_in": "r²SCAN+rVV10", "starting_structure": "a measured one from the Crystallography Open Database"}, "ground_state": {"method": "r²SCAN+rVV10", "program": "dft", "energy_above_hull_meV_per_atom": 318, "magnetic_order": "none"}, "notes_on_the_results": {"notes": ["By Löwdin's projections, N1's p orbital along the axis of Vzz holds 1.61 electrons, and the two across it 1.15 each on average; N4's p orbital along the axis of Vzz holds 0.96 electrons, and the two across it 1.42 each on average; N5's p orbital along the axis of Vzz holds 1.16 electrons, and the two across it 1.49 each on average. These counts move charge from anions to cations, so they compare only between sites with like neighbours, and to about 0.03 electron. In our tests such counts followed large changes of a gradient, but not always those of about 10%.", "Where the asymmetry is near 1, Vzz's sign and axis say little.", "The remaining notes are on the crystal's structure and ground state.", "The crystal's relaxation moved far from the starting structure.", "Its volume ends 6% smaller than in the measured structure from which it began. The calculation leaves out thermal and zero-point expansion."]}, "run_times": {"this_property": ["r²SCAN+rVV10 single point with electric field gradients (40 atoms, 96 k-points): 24 s on 16 vCPUs (AMD EPYC).", "r²SCAN+rVV10 single point (40 atoms, 96 k-points): 35 s on 16 vCPUs (AMD EPYC).", "Together these used 16 vCPU-minutes."]}}